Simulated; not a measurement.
{"formula": "TiRhP", "space_group": "P-62m", "property": "electric field gradients and quadrupole couplings", "method": {"name": "r²SCAN", "program": "dft", "known_error": "In our tests on 74 crystals, 83 quadrupole couplings of various elements lay typically 10% from the measured ones, and within 25% four times in five, though small ones can be far off."}, "notes": ["The gradients are for atoms at rest. Vzz is the tensor's principal value of largest size. A coupling is the size of eQVzz/h, for the isotope's tabulated quadrupole moment Q (Stone, IAEA, INDC(NDS)-0833, 2021). A site's number counts its element's sites in the structure's order."], "caution": "Some of these results are doubtful; see the notes after them.", "structure": {"cell": {"a": 6.25, "c": 3.654}, "sites": [["Ti", "3f", 0.41, 0, 0], ["Rh", "3g", 0.7398, 0, 0.5], ["P", "1a", 0, 0, 0], ["P", "2d", "1/3", "2/3", 0.5]], "relaxed_in": "r²SCAN", "starting_structure": "a calculated one from the Open Quantum Materials Database"}, "values": {"sites": {"Ti": {"Vzz_1e21_V_per_m2": -1.9, "asymmetry": 0.76, "Vzz_axis": "at right angles to c (towards a neighbouring P)", "isotope": "49Ti", "quadrupole_coupling_size_MHz": 11.3, "highest_NQR_line_MHz": 2.28}, "Rh": {"Vzz_1e21_V_per_m2": -4.89, "asymmetry": 0.39}, "P1": {"Vzz_1e21_V_per_m2": 0.41, "asymmetry": 0.0}, "P2": {"Vzz_1e21_V_per_m2": -1.09, "asymmetry": 0.0}}}, "ground_state": {"method": "r²SCAN", "program": "dft", "energy_above_hull_meV_per_atom": 55, "magnetic_order": "none"}, "notes_on_the_results": {"notes": ["At Rh, P1 and P2, a coarser mesh of k-points may change the gradient by up to a quarter, or by 0.04 × 10²¹ V/m² where it is small.", "The remaining notes are on the crystal's structure and ground state.", "The crystal lies 55 meV per atom above another structure of this formula, one built by analogy with a form of TiRhAs, in space group Pnma."]}, "run_times": {"this_property": ["r²SCAN single point with electric field gradients (9 atoms, 3,718 k-points): 18 s on 16 vCPUs (Intel Xeon).", "r²SCAN single point with electric field gradients (9 atoms, 1,700 k-points): 66 s on 4 vCPUs (Intel Xeon).", "Together these used 9.2 vCPU-minutes."]}}